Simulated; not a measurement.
{"formula": "RbK2TlBr4", "space_group": "P2/m", "property": "relaxed structure and formation energy", "method": {"name": "r²SCAN+rVV10", "program": "our DFT code"}, "notes": ["A learned potential took the relaxation's first steps, and DFT finished it. No distortion of lower symmetry was looked for, except any that an order of spins or orbitals brings, so the crystal may be unstable against one.", "The values with spin–orbit coupling rest on a further run, with no atom moved. All the others leave it out. In our tests on six compounds, our DFT code and VASP differed by 0.01 eV per atom on average in the coupling's effect on the formation energy.", "The hull is built from a list of measured and predicted phases of these elements, in the same method. Most of those were relaxed by a learned potential and then loosely by DFT, which in a few left the potential's cell as it was.", "Without spin–orbit coupling, which lowers free atoms of Tl, Pb, Bi and Po, the cohesive energy is too high.", "A label such as K1 counts that element's sites, in the structure's order.", "The formation energy is relative to bcc Rb, bcc K, hcp Tl and solid Br₂.", "Our list of phases has no other structure of this formula, so none was compared.", "Without spin–orbit coupling, the gap in r²SCAN+rVV10 of a halide of Tl or Pb is typically about 10% too narrow.", "With spin–orbit coupling a gap in r²SCAN+rVV10 is usually too narrow, so it needn't be nearer the real one than the gap without."], "structure": {"cell": {"a": 8.094, "b": 4.677, "c": 8.161, "beta": 109.3}, "sites": [["Rb", "1a", 0, 0, 0], ["K", "1f", 0, 0.5, 0.5], ["K", "1g", 0.5, 0, 0.5], ["Tl", "1e", 0.5, 0.5, 0], ["Br", "2m", 0.2504, 0, 0.7415], ["Br", "2n", 0.2572, 0.5, 0.2607]], "relaxed_in": "r²SCAN+rVV10", "before_relaxation": {"source": "a calculated one from the Alexandria database", "space_group": "P2/m", "cell": {"a": 8.295, "b": 4.797, "c": 8.32, "beta": 109.33}, "sites": [["Rb", "1a", 0, 0, 0], ["K", "1f", 0, 0.5, 0.5], ["K", "1g", 0.5, 0, 0.5], ["Tl", "1e", 0.5, 0.5, 0], ["Br", "2m", 0.251, 0, 0.7429], ["Br", "2n", 0.2567, 0.5, 0.2595]]}}, "values": {"formation_energy_eV_per_atom": -1.713, "energy_above_hull_meV_per_atom": 11, "cohesive_energy_eV_per_atom": 3.08, "band_gap_eV": 4.12, "gap_is_direct": false, "least_direct_gap_eV": 4.17, "density_g_per_cm3": 3.92, "volume_Å3_per_atom": 36.45, "magnetic_order": "none", "formation_energy_with_spin_orbit_eV_per_atom": -1.69, "band_gap_with_spin_orbit_eV": 3.85, "least_direct_gap_with_spin_orbit_eV": 3.9, "dimensions_of_bonding": 3, "is_polar": false, "nearest_neighbours_Å": {"K–Br": 3.26, "Tl–Br": 3.34, "Rb–Br": 3.37}, "neighbours": {"Rb": "6 Br (2 at 3.37 and 4 at 3.38 Å) [RbBr₆ octahedron]", "K1": "6 Br at 3.29 Å [KBr₆ octahedron]", "K2": "6 Br at 3.26 Å [KBr₆ octahedron]", "Tl": "6 Br at 3.34 Å [TlBr₆ octahedron]", "Br1": "3 K (1 at 3.26 and 2 at 3.29 Å), 2 Tl at 3.34 Å and 1 Rb at 3.37 Å", "Br2": "3 K (2 at 3.26 and 1 at 3.29 Å), 1 Tl at 3.34 Å and 2 Rb at 3.38 Å"}, "lowest_mixture_of_other_formulas": [{"formula": "KBr", "space_group": "Fm-3m", "share_of_atoms": 0.5, "formation_energy_eV_per_atom": -1.979, "structure_is_from": "the Materials Project"}, {"formula": "RbBr", "space_group": "Pm-3m", "share_of_atoms": 0.25, "formation_energy_eV_per_atom": -1.985, "structure_is_from": "the Materials Project"}, {"formula": "TlBr", "space_group": "Pm-3m", "share_of_atoms": 0.25, "formation_energy_eV_per_atom": -0.954, "structure_is_from": "the Materials Project"}], "energy_above_that_mixture_meV_per_atom": 11}, "notes_on_the_results": {"notes": ["Through its 6 Br, Tl shares edges with 2 Tl. That count leaves out Rb and K.", "The RbBr in the mixture lies 3 meV per atom below its usual form, which is in space group Fm-3m (COD 9009737).", "No moments survive from a start with parallel spins.", "The band gap is indirect, from the zone-boundary point k = (0, 0, 0.5) to the zone-boundary point k = (0.5, 0, 0). The least direct gap lies at the zone-boundary point k = (0.5, 0, 0). Here k is in the reciprocal axes of the conventional cell."], "on_the_method": {"known_error": "On compounds with a large volume per atom in our tests, it missed measured formation enthalpies by 0.06 eV per atom and volumes by 1.7% on average. Its competing phases and elements may have used any of our builds. Put on one zero, their energies agreed within 0.13 meV per atom in nine of ten, but about one magnetic run in fifty ended in another state."}}, "run_times": {"relaxation_and_ground_state": ["The learned potential PET-MAD, first guess at the structure, which DFT may not use (8 atoms): 10 s on 4 vCPUs (AMD EPYC).", "Our DFT code, r²SCAN+rVV10 single point, 2 runs (8 atoms): 8 s (24 k-points) and 14 s (32 k-points, spin-polarised) on 4 vCPUs (Intel Xeon).", "Our DFT code, r²SCAN+rVV10 relaxation (8 atoms, 32 k-points, 5 steps): 18 s on 4 vCPUs (Intel Xeon).", "Our DFT code, r²SCAN+rVV10 relaxation (8 atoms, 140 k-points, 2 steps): 12 s on 16 vCPUs (Intel Xeon).", "Our DFT code, r²SCAN+rVV10 single point with band energies (8 atoms, 32 k-points, bands at 97 k-points): 8 s on 16 vCPUs (Intel Xeon).", "Our DFT code, r²SCAN+rVV10 single point with band energies (8 atoms, 32 k-points, bands at 28 k-points): 12 s on 4 vCPUs (Intel Xeon).", "Our DFT code, r²SCAN+rVV10+SOC single point with band energies, 2 runs (8 atoms, 24 k-points): 5 s (bands at 13 k-points) and 17 s (with a search for the band edges over many further k-points) on 16 vCPUs.", "Together these used 15 vCPU-minutes."]}}